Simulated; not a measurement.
{"formula": "C13H20O7", "space_group": "P2_1", "property": "spin–orbit splittings at the band edges", "method": {"name": "r²SCAN with spin–orbit coupling", "program": "dft", "known_error": "In our tests on 11 semiconductors with no atom heavier than tellurium, r²SCAN's split-off energies were typically 5% under the measured ones (in Carrier and Wei, arXiv:cond-mat/0403409), while its gaps are usually too narrow, and its spin splittings have had only one test against measurement (Sakano et al., arXiv:1205.3005)."}, "notes": ["The bands, and so the gap, were made self-consistent with spin–orbit coupling, with no atom moved.", "Coordinates of k are in the reciprocal axes of the conventional cell.", "The remaining notes are on the crystal's structure and ground state.", "In a crystal of molecules, the gap in r²SCAN+rVV10 was typically 35 to 45% narrower than by G₀W₀ in our tests."], "values": {"r²SCAN_gap_without_the_coupling_eV": 4.96, "r²SCAN_gap_with_the_coupling_eV": 4.96, "valence_top_at": "near k = (0.17, 0, 0)", "conduction_bottom_at": "zone-boundary point k = (0.5, 0, 0)", "valence_spin_splitting_meV": 0, "valence_spin_splitting_coefficient_α_eV_Å": "under 0.05", "conduction_spin_splitting_meV": 0, "conduction_spin_splitting_coefficient_α_eV_Å": "under 0.05"}, "structure": {"cell": {"a": 7.497, "b": 9.901, "c": 9.104, "beta": 103.03}, "sites": [["C", "2a", 0.0378, 0, 0.2427], ["C", "2a", 0.0435, 0.6775, 0.6126], ["C", "2a", 0.1275, 0.5458, 0.207], ["C", "2a", 0.1935, 0.2927, 0.5524], ["C", "2a", 0.2455, 0.6948, 0.6873], ["C", "2a", 0.2591, 0.2159, -0.0023], ["C", "2a", 0.2726, 0.8065, 0.8074], ["C", "2a", 0.3545, 0.7454, 0.5761], ["C", "2a", 0.3588, 0.695, 0.1732], ["C", "2a", 0.3758, 0.8944, 0.6069], ["C", "2a", 0.4234, 0.7742, 0.9465], ["C", "2a", 0.421, 0.8388, 0.191], ["C", "2a", 0.4563, 0.8838, 0.0635], ["H", "2a", -0.0021, 0.5467, 0.2419], ["H", "2a", 0.0269, 0.6005, 0.5224], ["H", "2a", 0.0796, 0.9348, 0.3416], ["H", "2a", 0.1044, 0.4775, 0.8132], ["H", "2a", 0.1245, 0.9796, 0.1644], ["H", "2a", 0.1099, 0.495, 0.0978], ["H", "2a", 0.1469, 0.8291, 0.8438], ["H", "2a", 0.1558, 0.1873, 0.0586], ["H", "2a", 0.174, 0.2522, 0.6598], ["H", "2a", 0.2296, 0.4912, 0.2909], ["H", "2a", 0.2493, 0.3945, 0.5694], ["H", "2a", 0.2142, 0.307, 0.9322], ["H", "2a", 0.2881, 0.2278, 0.5099], ["H", "2a", 0.2871, 0.7287, 0.4581], ["H", "2a", 0.2786, 0.1349, 0.9209], ["H", "2a", 0.2986, 0.5993, 0.7386], ["H", "2a", 0.4309, 0.8939, 0.2955], ["H", "2a", 0.449, 0.6241, 0.2481], ["H", "2a", 0.4906, 0.7004, 0.5965], ["H", "2a", 0.504, 0.983, 0.0402], ["O", "2a", 0.0222, 0.3022, 0.4465], ["O", "2a", 0.0602, 0.1384, 0.2829], ["O", "2a", 0.181, 0.6834, 0.1966], ["O", "2a", 0.3238, 0.9262, 0.7356], ["O", "2a", 0.3636, 0.6613, 0.0209], ["O", "2a", 0.4313, 0.9802, 0.5342], ["O", "2a", 0.4228, 0.2396, 0.1092]], "relaxed_in": "r²SCAN+rVV10", "starting_structure": "a measured one from the Crystallography Open Database"}, "ground_state": {"method": "r²SCAN+rVV10", "program": "dft", "energy_above_hull_meV_per_atom": 240, "magnetic_order": "none"}, "notes_on_the_results": {"notes": ["Without the coupling, neither edge is a threefold level that lies clear of the other bands, so no split-off energy is given.", "Spins at the valence edge: the band's two branches lie within 1 meV of each other. Near Γ they have no splitting that is linear in k, or one with a coefficient under 0.05 eV Å.", "Spins at the conduction edge: the band's two branches lie within 1 meV of each other. Near the zone-boundary point k = (0.5, 0, 0) they have no splitting that is linear in k, or one with a coefficient under 0.05 eV Å.", "The remaining notes are on the crystal's structure and ground state.", "Its volume ends 6% smaller than in the measured structure from which it began. The calculation leaves out thermal and zero-point expansion."]}, "run_times": {"this_property": ["r²SCAN single point, 2 runs (80 atoms): 7 s (16 k-points) and 33 s (60 k-points) on 16 vCPUs.", "r²SCAN single point with band energies, 2 runs (80 atoms, 16 k-points): 31 s (bands at 25 k-points) and 37 s (bands at 69 k-points) on 16 vCPUs.", "r²SCAN+SOC single point with band energies (80 atoms, 16 k-points, with a search for the band edges over many further k-points): 2.7 min on 16 vCPUs (AMD EPYC).", "Together these used 71 vCPU-minutes."]}}